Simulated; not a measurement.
{"formula": "Ca2AlNbO6", "space_group": "P2_1/c", "property": "Seebeck coefficient against doping and temperature", "of": {"carriers": "holes"}, "method": {"name": "Boltzmann equation at a constant relaxation time, on r²SCAN's bands with spin–orbit coupling", "program": "The DFT code and BoltzTraP2 26.3.1"}, "notes": ["BoltzTraP2 interpolated the bands from 246 k-points that symmetry leaves distinct, and misses further points near the edges by about 1 meV.", "Each mass is that of one parabolic band with as many holes and the same conductivity or Seebeck coefficient.", "The values without an axis are for grains of all orientations side by side. In so low a symmetry the axes are the conductivity's principal ones, which are found anew at each doping and temperature.", "While one sign of carrier conducts, the coefficient depends on how the relaxation time changes with energy, and not on its length. The second set of values has scattering in proportion to the density of states, which in doped crystals missed measurements by more, nearly always falling short, and sometimes had the wrong sign.", "Doping only moves the Fermi level in the static crystal's bands, which is crude at 10²¹ per cm³. Phonon drag and polarons are left out, and whether the crystal can be so doped or so heated isn't calculated.", "The remaining notes are on the crystal's structure and ground state.", "In a wide-gap oxide of Ti, V, Nb, Ta, Mo or W, the gap in r²SCAN is typically 0 to 15% below the measured edge of absorption, by our tests."], "caution": "Some of these results are doubtful; see the notes after them.", "structure": {"cell": {"a": 5.36, "b": 5.425, "c": 9.297, "beta": 125.07}, "sites": [["Ca", "4e", 0.2413, 0.0369, 0.749], ["Al", "2a", 0, 0, 0], ["Nb", "2d", 0.5, 0, 0.5], ["O", "4e", 0.1698, 0.2171, 0.4625], ["O", "4e", 0.2449, 0.7085, 0.462], ["O", "4e", 0.3172, 0.0164, 0.245]], "relaxed_in": "r²SCAN", "starting_structure": "a calculated one from the Open Quantum Materials Database"}, "values": {"net_doping_per_cm3": [1e+18, 1e+19, 1e+20, 1e+21], "seebeck_coefficient_microvolt_per_K": {"300 K": [794, 596, 398, 204], "600 K": [861, 663, 465, 268], "900 K": [897, 699, 501, 303]}, "seebeck_coefficient_with_scattering_by_density_of_states_microvolt_per_K": {"300 K": [750, 552, 355, 169], "600 K": [832, 634, 436, 241], "900 K": [876, 678, 480, 283]}, "seebeck_coefficient_by_axis_microvolt_per_K": {"best conducting": {"300 K": [789, 591, 393, 198], "600 K": [851, 653, 454, 257], "900 K": [888, 690, 492, 317]}, "second": {"300 K": [794, 595, 397, 205], "600 K": [861, 663, 465, 267], "900 K": [911, 713, 514, 294]}, "third": {"300 K": [800, 602, 404, 211], "600 K": [873, 675, 477, 280], "900 K": [893, 694, 496, 297]}}, "conductivity_over_relaxation_time_1e18_per_ohm_m_s": {"300 K": [0.0066, 0.066, 0.66, 6.4], "600 K": [0.0054, 0.054, 0.54, 5.3], "900 K": [0.0046, 0.046, 0.46, 4.5]}, "conductivity_over_relaxation_time_by_axis_1e18_per_ohm_m_s": {"best conducting": {"300 K": [0.0075, 0.075, 0.75, 7.2], "600 K": [0.0058, 0.058, 0.58, 5.6], "900 K": [0.0047, 0.047, 0.47, 4.6]}, "second": {"300 K": [0.0064, 0.064, 0.64, 6.2], "600 K": [0.0053, 0.053, 0.53, 5.2], "900 K": [0.0047, 0.047, 0.47, 4.6]}, "third": {"300 K": [0.0058, 0.058, 0.58, 5.7], "600 K": [0.0052, 0.052, 0.52, 5.1], "900 K": [0.0045, 0.045, 0.44, 4.3]}}, "fermi_level_below_the_valence_band_top_eV": {"300 K": [-0.18, -0.12, -0.06, 0.01], "600 K": [-0.41, -0.29, -0.17, -0.05], "900 K": [-0.66, -0.48, -0.3, -0.12]}, "conductivity_mass_in_electron_masses": {"300 K": [4.3, 4.3, 4.3, 4.4], "600 K": [5.2, 5.2, 5.2, 5.3], "900 K": [6.1, 6.1, 6.1, 6.3]}, "seebeck_mass_in_electron_masses": {"300 K": [10, 10, 10, 10], "600 K": [8.6, 8.6, 8.6, 8.5], "900 K": [7.6, 7.6, 7.6, 7.5]}, "highest_power_factor_over_relaxation_time_1e10_W_per_m_K2_s": {"300 K": 27, "600 K": 38, "900 K": 41}, "doping_at_that_power_factor_per_cm3": {"300 K": 1e+21, "600 K": 1e+21, "900 K": 1e+21}, "seebeck_coefficient_at_that_power_factor_microvolt_per_K": {"300 K": 204, "600 K": 268, "900 K": 303}, "gap_of_these_bands_eV": 4.01}, "ground_state": {"method": "r²SCAN", "program": "dft", "energy_above_hull_meV_per_atom": 0, "magnetic_order": "none"}, "notes_on_the_results": {"notes": ["The bands have a gap of 4.01 eV, against a gap of 4.03 eV without spin–orbit coupling.", "Within 0.3 eV of their top, the valence bands have maxima at the zone-boundary point k = (0.5, 0.5, −0.5) (one valley, shared by 2 bands), at the zone-boundary point k = (0, 0, 0.5) (one valley, 0.04 eV lower), at a point near k = (0, 0, 0.21) (2 valleys, 0.10 eV lower), at a point near k = (0.14, 0, −0.26) (2 valleys, 0.14 eV lower) and further off at other points. Here k is in the reciprocal axes of the conventional cell. Valleys with a barrier of under 15 meV between them count as one.", "The highest power factor is sought among the dopings of 10¹⁷ to 10²¹ per cm³ that give the coefficient the carriers' own sign, and leave the Fermi level within 0.5 eV of the gap. At 300, 600 and 900 K it is still rising at one of those limits."], "on_the_method": {"known_error": "In our only tests with gaps over 1 eV in r²SCAN, on three oxides and TiCoSb, whose gaps reach 2.2 eV, it fell short of all 14 measured coefficients, typically by a third."}}, "run_times": {"this_property": ["r²SCAN+SOC single point with band energies, 2 runs (20 atoms, 36 k-points): 31 s (bands at 63 k-points) and 1.7 min (bands at 219 k-points) on 16 vCPUs (AMD EPYC).", "BoltzTraP2, band interpolation and Boltzmann transport (20 atoms, 20 bands, 246 irreducible k-points): 8 s on 4 vCPUs (AMD EPYC).", "BoltzTraP2, band interpolation and search for valleys (20 atoms, 20 bands, 246 irreducible k-points): 3 s on 4 vCPUs (AMD EPYC).", "Together these used 36 vCPU-minutes."]}}